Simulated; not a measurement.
{"what": "Modifying a surface, as before an etch: added O, on diamond(100)-(2×1), with one H on each dimer atom", "coverage": "2 O atoms in the cell, which is 2.0 per nm², or 1/8 for each (1×1) cell of the unreconstructed face", "series": "The coverage changes, through 1, 2, 8 and 16 in the cell.", "method": "Plane-wave PAW DFT in our DFT code, with a smooth cutoff centred on 570 eV, a Γ-centred 3×3 mesh, a dipole correction, and Gaussian smearing of 0.02 eV, extrapolated to zero. Slabs and gases were relaxed in r²SCAN+rVV10. RPBE, rev-vdW-DF2 and HSE06 are single points on the r²SCAN+rVV10 structures and lattice, and of those only rev-vdW-DF2 has dispersion. The cell keeps the untreated lattice, so a modified layer can be strained. Energies have no zero-point, thermal or spin–orbit terms, and none is a barrier. Each slab's energy had a search for lower electronic states, spin-polarised ones included (a lighter one in HSE06). Each gas is the lowest of a few shapes, in each functional's own lowest spin, which needn't be the measured ground state.", "starting_surface": "C₁₂₈H₃₂, over 101.2 Å². The slab was cut from the bulk crystal, with 8 atomic layers and a back of H-ended dimers. The lowest 3 layers and their H are held.", "search": "Basin hopping with short anneals, on the learned potentials PET-MAD-XS and PET-MAD-S (1.6), which have no spin, tried 4,169 structures, with the added atoms on the surface, in its bonds and beneath it. The surface's own atoms could move, but none was added or lost. A structure didn't count if a molecule had come off, if two like added atoms had bonded, if one lay among the held atoms, or if it stood over 6 Å above the starting top. DFT calculated 16 of them and relaxed 16, with PET-MAD-S choosing the optimiser's steps. The lowest in this cell needn't be the real surface's form, nor one that it can reach.", "known_errors": "This kind's check against measurements passed for structures, and missed for energies and levels. In r²SCAN+rVV10, 25 bond lengths of adatoms on metals, Si and Ge were off by a mean 1.3% (0.03 Å), and the commonest site was right in all 30 layers, though for I on Ni(100) the lowest structure was a rebuilt one, and not the measured overlayer. It overbound H, O, Cl and I on metals by a mean 12% of the bond to the free atom (0.41 eV in 14 cases, against a mark of 8%), and by 28% in the four with a halogen. On those 14, rev-vdW-DF2 erred by 12% and RPBE by 5%. They take the lowest calculated coverage, which can be below the measured one. In r²SCAN+rVV10, eight changes of a work function, ionisation energy or electron affinity were off by a mean 38% (0.51 eV, against a mark of 25%), and 11 of 12 measured signs were right. The largest error was 87% (2.6 eV), for O on diamond, where the search found a rebuilt layer that the real surface needn't have. No binding energy was checked on a semiconductor. Against nine measured enthalpies of reactions among main-group gases, the bare electronic energies were off by a mean 2% (0.16 eV) in r²SCAN+rVV10, 8% in RPBE, 5% in rev-vdW-DF2 and 2% in HSE06. Against four of tungsten's fluorides, which also lack spin–orbit coupling, r²SCAN+rVV10 overbound by a mean 7% (0.9 eV). Removal energies haven't been checked against measurements, and aren't etch rates. They can jump by several eV between coverages, with how well the hole heals. Of about 1,600 whose remaining atoms another calculation also reached, a fifth were over 10% lower with the rest in its lowest known form. RPBE's removal energies can be far below the others'. In one test each on Si, TiN and HfO₂, relaxing the slabs in RPBE at its own volume raised them by 1, 5 and 19% (up to 0.65 eV), which closed under a fifth of that difference. A second search, twice as hard and from another seed, ended over 0.05 eV a cell above or below the first in 3 of 78 plain overlayers, and in 33 of 76 rebuilt layers. Those 33 differed by a median 3% of the mean reaction energy (0.04 eV), and four by over 10%. On the same structures and one k-point, VASP differed from our DFT code by a mean 0.7% in both 173 reaction energies (0.01 eV) and 100 removal energies (0.03 eV). Lower structures can still have been missed. A rebuilt layer's shift of levels depends on the structure that its search ended in, which all the methods share. In 76 such layers a second search moved it by a mean 22% (0.24 eV) in r²SCAN+rVV10, and by up to 2 eV, with a change of sign. It moved 78 plain overlayers' shifts by a mean 4%, and seven of those by 0.05 to 0.5 eV.", "lowest_structure_in_r²SCAN+rVV10": "Back bonds broken in the cell: 1. Added atoms that lie beneath a neighbour: 0.", "reaction_energies_eV (negative is downhill)": [{"reaction": "1/2 O₂(g) → O(surface)", "mean_from_the_starting_surface": {"r²SCAN+rVV10": -1.79, "RPBE": -1.24, "rev-vdW-DF2": -1.74, "HSE06": -1.65}, "methods_on_its_sign": "they agree", "mean_from_1_to_2_in_the_cell": {"r²SCAN+rVV10": -1.82, "RPBE": -1.39, "rev-vdW-DF2": -1.8, "HSE06": -1.73}}, {"reaction": "O(g) → O(surface)", "mean_from_the_starting_surface": {"r²SCAN+rVV10": -4.62, "RPBE": -4.14, "rev-vdW-DF2": -4.82, "HSE06": -4.37}, "methods_on_its_sign": "they agree"}, {"reaction": "H₂O(g) → O(surface) + H₂(g)", "mean_from_the_starting_surface": {"r²SCAN+rVV10": 0.7, "RPBE": 1.12, "rev-vdW-DF2": 0.68, "HSE06": 0.96}, "methods_on_its_sign": "they agree"}], "taking_off_an_atom": {"about": "The energy to take one atom of the surface into the gas, alone or with ligands from within 5 Å. PET-MAD-S ranked up to 12 unlike atoms that have enough within that reach, mostly with only their own and the nearest others, and DFT relaxed what the easiest of those left behind. That had no further search, so each value is an upper bound on its reaction's energy in this cell. A lone atom was taken from a modified site. Bonds and moves are net changes, since a like atom can drop into the hole. Only these products were tried.", "from_this_surface": [{"leaves_as": "CH(g)", "its_unpaired_electrons_in_r²SCAN+rVV10": 1, "energy_eV": {"r²SCAN+rVV10": 8.31, "RPBE": 7.9, "rev-vdW-DF2": 8.49, "HSE06": 8.5}, "methods_on_the_sign": "they agree", "bonds_cut": {"C–C": 3, "C–O": 1, "O–H": 1}, "net_bonds_gained_by_the_rest": {"C–O": 2}, "its_ligands": "It had none of its 1 ligand, and took 1 from other atoms.", "atoms_tried": 11, "largest_move_of_the_rest_Å": 1.35}, {"leaves_as": "CO(g)", "its_unpaired_electrons_in_r²SCAN+rVV10": 0, "energy_eV": {"r²SCAN+rVV10": 3.59, "RPBE": 2.59, "rev-vdW-DF2": 3.38, "HSE06": 3.73}, "methods_on_the_sign": "they agree", "bonds_cut": {"C–C": 3, "O–H": 1}, "net_bonds_gained_by_the_rest": {"C–H": 1}, "its_ligands": "It had 1 of its 1 ligand already.", "atoms_tried": 12, "largest_move_of_the_rest_Å": 1.78}, {"leaves_as": "CO₂(g)", "its_unpaired_electrons_in_r²SCAN+rVV10": 0, "energy_eV": {"r²SCAN+rVV10": 2.2, "RPBE": 0.73, "rev-vdW-DF2": 1.96, "HSE06": 2.23}, "methods_on_the_sign": "they agree", "bonds_cut": {"C–C": 3, "C–O": 2, "O–H": 1}, "net_bonds_gained_by_the_rest": {"C–C": 1, "C–H": 1}, "its_ligands": "It had 1 of its 2 ligands, and took 1 from other atoms.", "atoms_tried": 11, "largest_move_of_the_rest_Å": 1.77}], "from_the_starting_surface": [{"leaves_as": "CH(g)", "its_unpaired_electrons_in_r²SCAN+rVV10": 1, "energy_eV": {"r²SCAN+rVV10": 10.74, "RPBE": 10.02, "rev-vdW-DF2": 10.79, "HSE06": 11.13}, "methods_on_the_sign": "they agree", "bonds_cut": {"C–C": 3}, "its_ligands": "It had 1 of its 1 ligand already.", "atoms_tried": 3, "largest_move_of_the_rest_Å": 0.38}]}, "the_modified_layer": {"about": "All in r²SCAN+rVV10, as means over each group. For the surface's own atoms, two numbers are the values before and after the modification. Bonds are judged by distance. A back bond joins two of the starting surface's atoms, other than H and terminal groups, and counts as broken once it's 25% longer or another atom has gone into it. ICOHP (more negative for a stronger covalent bond, and not a bond energy) and the bond order ICOBI come from our DFT code's own, still provisional projection, and compare only between bonds of the same elements. Bader's charges are left out where their basins are in doubt. Löwdin's depend on the projection, and show only trends.", "added_atoms": [{"atoms": "1 O, bonded to 2 C", "height_over_those_Å": 0.82, "Bader_charge_e": -1.11, "Löwdin_charge_e": -0.38, "O–C": {"length_Å": 1.427, "ICOHP_eV": -11.52, "ICOBI": 0.93}}, {"atoms": "1 O, bonded to 1 C and 1 H", "height_over_those_Å": 0.42, "Bader_charge_e": -1.15, "Löwdin_charge_e": -0.53, "O–C": {"length_Å": 1.413, "ICOHP_eV": -12.25, "ICOBI": 0.97}, "O–H": {"length_Å": 0.966, "ICOHP_eV": -9.17, "ICOBI": 0.79}}], "lowest_and_highest_added_atom_over_the_starting_top_Å": [-0.13, 0.31], "mean_distance_to_the_nearest_like_added_atom_Å": {"O": 2.92}, "the_surface's_atoms": [{"atoms": "3 C, bonded to 1 O of the added atoms", "rise_Å": 0.05, "Bader_charge_e": [0.01, 0.51], "change_of_Löwdin_charge_e": 0.27, "back_bonds_an_atom": {"before": 3.0, "kept": 2.3, "broken": 0.7}, "kept_back_bonds": {"to": "C", "length_Å": [1.55, 1.55], "ICOHP_eV": [-10.4, -10.47], "ICOBI": [0.967, 0.947]}}], "broken_back_bonds_in_the_cell": 1}, "levels_eV": {"about": "The edges are the highest filled and lowest empty levels on the mesh, from the vacuum over the top face. The whole slab's are often states of its untreated back, so the upper half's take only levels with a third or more of their weight above about the starting slab's middle, and can jump by 1 eV or more as a level crosses that share. They are a thin slab's, which may be surface states, and aren't the bulk's ionisation energy or electron affinity.", "edges": {"r²SCAN+rVV10": {"before": {"whole_slab": [-4.39, -0.44], "upper_half": [-4.39, -0.44]}, "after": {"whole_slab": [-4.71, -0.76], "upper_half": [-4.71, -0.49]}}, "HSE06": {"before": {"whole_slab": [-4.87, -0.55], "upper_half": [-4.87, -0.55]}, "after": {"whole_slab": [-5.21, -0.89], "upper_half": [-5.21, -0.59]}}}, "rise_of_the_vacuum_level_over_the_held_atoms'_potential": {"r²SCAN+rVV10": 0.32, "RPBE": 0.3, "rev-vdW-DF2": 0.31, "HSE06": 0.34}}, "other_structures": {"others_that_r²SCAN+rVV10_relaxed_to_within_0.01_to_0.2_eV_a_cell": 6, "some_with_other_sites_or_bonds (which needn't be the next lowest)": [{"r²SCAN+rVV10_energy_above_this_one_eV_a_cell": 0.07, "added_atoms": "2 O bonded to 1 C and 1 H. Broken bonds of the surface's own: 0."}]}, "structure": {"about": "Relaxed in r²SCAN+rVV10, in Cartesian Å, and without its 80 deepest atoms.", "cell": [[10.062, 0.0, 0.0], [0.0, 10.062, 0.0], [0.0, 0.0, 28.0]], "added": ["O 2.56 3.86 10.44", "O 0.01 2.53 10.00"], "others": ["H 1.83 3.45 10.92", "H 7.54 3.75 10.14", "H 5.03 3.75 10.14", "H 5.03 8.79 10.13", "H 7.55 8.79 10.13", "H 0.00 8.74 10.13", "H 2.51 8.80 10.12", "H 7.54 1.30 10.12", "H 2.52 1.30 10.12", "H 5.03 1.28 10.11", "H 5.03 6.31 10.10", "H 0.00 6.37 10.10", "H 7.55 6.31 10.10", "H 2.51 6.31 10.10", "H 10.06 4.52 9.90", "H 0.00 0.54 9.88", "C 10.06 3.70 9.19", "C 0.00 1.37 9.17", "C 2.51 3.34 9.13", "C 5.03 3.34 9.13", "C 7.55 3.35 9.13", "C 5.03 8.37 9.12", "C 7.55 8.37 9.12", "C 2.52 8.38 9.11", "C 7.55 1.72 9.11", "C 5.03 1.72 9.11", "C 5.03 6.75 9.10", "C 0.00 8.36 9.10", "C 2.52 6.76 9.10", "C 7.55 6.75 9.10", "C 2.51 1.71 9.10", "C 0.00 6.76 9.09", "C 3.77 3.71 8.32", "C 8.80 3.74 8.32", "C 6.29 3.71 8.32", "C 1.26 3.74 8.32", "C 6.29 8.74 8.31", "C 3.77 8.74 8.31", "C 8.80 8.73 8.30", "C 1.26 8.73 8.30", "C 8.80 1.33 8.30", "C 1.26 1.33 8.29", "C 6.29 1.37 8.29", "C 3.77 1.36 8.29", "C 3.77 6.40 8.29", "C 6.29 6.40 8.29", "C 1.26 6.41 8.28", "C 8.80 6.40 8.28", "C 3.77 5.04 7.50", "C 6.29 5.04 7.49", "C 6.29 0.01 7.49", "C 3.78 0.01 7.49", "C 8.79 5.05 7.48", "C 1.27 5.05 7.48", "C 8.79 10.06 7.48", "C 1.27 10.06 7.47", "C 8.83 2.56 7.35", "C 1.23 2.56 7.35", "C 3.77 2.56 7.32", "C 6.29 2.56 7.31", "C 6.29 7.59 7.31", "C 3.77 7.59 7.31", "C 8.80 7.59 7.30", "C 1.26 7.59 7.30", "C 5.03 5.04 6.57", "C 5.03 0.01 6.57", "C 2.52 5.04 6.56", "C 7.54 5.04 6.56", "C 7.54 0.00 6.56", "C 0.00 5.04 6.56", "C 2.52 0.00 6.56", "C 10.06 0.00 6.56", "C 7.56 2.55 6.47", "C 2.51 2.55 6.47", "C 0.00 2.55 6.47", "C 5.03 2.56 6.46", "C 5.03 7.59 6.46", "C 7.54 7.59 6.45", "C 2.52 7.59 6.45", "C 10.06 7.59 6.45"]}, "run_times": ["r²SCAN+rVV10 relaxation of the starting surface in our DFT code, with other functionals' single points (160 atoms): 915 s on 16 vCPUs (Intel Xeon).", "r²SCAN+rVV10 relaxations of a gas in our DFT code, with other functionals' single points, 7 runs (1 to 3 atoms): 29 to 1,543 s each on 8 vCPUs (AMD EPYC).", "relaxations with the treatment undone, on the learned potential PET-MAD-S (1.6): 91 s on 16 vCPUs (Intel Xeon).", "r²SCAN+rVV10 relaxations of the surfaces that products leave behind, in our DFT code, with other functionals' single points, 3 runs (158 to 160 atoms): 1,612 to 6,052 s each on 16 vCPUs (Intel Xeon).", "HSE06 single points in our DFT code, from r²SCAN+rVV10's states, 3 runs (158 to 160 atoms): 47 to 299 s each on one H100.", "a look for atoms to remove, on the learned potential PET-MAD-S (1.6): 74 s on 16 vCPUs (Intel Xeon).", "basin hopping on the learned potentials PET-MAD-XS and PET-MAD-S (1.6), 2 runs (162 atoms): 3,936 to 4,066 s each on 16 vCPUs (AMD EPYC).", "r²SCAN+rVV10 relaxations of a coverage's candidates in our DFT code, with other functionals' single points (162 atoms): 2,248 s on 16 vCPUs (AMD EPYC)."]}